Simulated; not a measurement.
{"material": "NiAl(110) on MoC(10−10) (tungsten carbide structure)", "family": "metal films on conducting carbides and nitrides", "design": {"metal": "NiAl(110)", "substrate": "MoC(10-10)"}, "interface": "NiAl(110) on MoC(10−10) (tungsten carbide structure)", "metal_structure": "caesium chloride", "model": "A clean film on a clean face, at 0 K. It is strained to a common cell with at least six of its atoms to a layer, and never to a smaller one or a multiple of that, even where the two lattices match, so it usually meets the face at many different sites. The work of adhesion is the work to part them, or twice the metal's surface energy if that is less. The contact angle follows from it by the Young–Dupré equation.", "method": "r²SCAN+rVV10 with PAW at 450 eV, in the DFT code. The learned potential PET-MAD searched for the face's reconstruction and the film's placing, and DFT relaxed the lowest that it found, with the ceramic's lower half held and the film's outer layers rigid. There is no dipole correction. Each material's crystal and surface energy, and an insulator's band edges, were calculated once beforehand, and aren't among this design's timed runs.", "check_against_measurements": {"summary": "The work of adhesion was compared with published wetting, mostly read at second hand (Samsonov 1980, Xiao 1996, Nicholas 1998, Frage 2002, and others). Nearly all is of liquid drops, whose works were divided by 0.78, the median ratio of the liquids' measured tensions to the calculated surface energies. Only six pairs on these crystals were scored, too few for a verdict. Changes between Ag, Cu, Co and Ni on TiN were 0.89 J/m² off, against 1.68 for predicting none. The one change of substrate was 2.7 J/m² off, against a single doubtful angle for Co on ZrN, so the least change is supported only for a change of metal. On TiN and TiC, Ag, Cu, Co and Sn came out 0.5 to 1.2 J/m² too high. Pairs that reacted in the laboratory or were disputed were left out, though some are allowed here, such as Co on TiC. The angle was not scored, and the height is unchecked. Those six are all on the rock salt structure. Two that were found later, Cu on Mo₂C and Ag on Ti₂SnC, were missed by 0.1 and 0.2 J/m². The second was calculated to wet fully, so its value is just twice silver's surface energy. The other structures are unchecked, as are films of Sb, Bi and compounds.", "properties": {"work of adhesion": {"bar": "missed, with an error in a change of 1.30 J/m² where at most 0.45 was allowed, on 4 independent changes where 8 were needed", "least_change_taken_as_resolved": "1.5 J/m²"}}}, "known_limit": "The work to part is the strained film's, while the metal's surface energy is the unstrained one. The contact angle, the cap on the work of adhesion and any interface energy therefore mix the two, and may be biased where the strain changes the film's area by over 5%, as it does in this cell. The size of that bias wasn't calculated.", "warnings": ["The film is perfectly ordered, and none of its elements is let gather at a face. Its contact angle is only formal."], "work_of_adhesion_J_per_m2": 3.98, "work_to_part_J_per_m2": 3.98, "work_to_part_before_sides_relax_J_per_m2": 4.93, "work_to_part_by_PET_MAD_J_per_m2": 3.24, "given_back_as_sides_relax_J_per_m2": {"film": 0.49, "ceramic": 0.46}, "contact_angle_degrees": 7, "metal_surface_energy_J_per_m2": 2.0, "ceramic_surface_energy_mean_of_both_faces_J_per_m2": 3.73, "first_layer_above_highest_ceramic_atom_angstrom": 1.58, "first_layer_to_nearest_ceramic_atom": {"Al–Mo": {"least_angstrom": 2.62, "mean_angstrom": 2.81, "film_atoms": 6, "film_atoms_near_the_least": 5, "near_means_within_angstrom": 0.35}, "Al–C": {"least_angstrom": 1.92, "mean_angstrom": 2.08, "film_atoms": 6, "film_atoms_near_the_least": 6, "near_means_within_angstrom": 0.35}, "Ni–Mo": {"least_angstrom": 2.64, "mean_angstrom": 2.73, "film_atoms": 6, "film_atoms_near_the_least": 6, "near_means_within_angstrom": 0.35}, "Ni–C": {"least_angstrom": 1.92, "mean_angstrom": 1.99, "film_atoms": 6, "film_atoms_near_the_least": 6, "near_means_within_angstrom": 0.35}}, "in_the_top_angstrom_of_a_cell_of_the_bare_face": "1 C and 1 Mo", "area_angstrom2": 73.6, "film_principal_strains": [0.0449, 0.0171], "angle_as_laid_between_film_shortest_in_plane_bond_and_face_shortest_repeat_degrees": 34.5, "k_mesh": [3, 3, 1], "crystals": ["MoC is indexed in P-6m2, with a = 2.906 Å, c = 2.815 Å, as DFT relaxed it. It started from the Materials Project's entry mp-2305, which PET-MAD relaxed first.", "NiAl is indexed in Pm-3m, with a = 2.857 Å, as DFT relaxed it. It started from the Crystallography Open Database's entry 9008802, which PET-MAD relaxed first."], "structure_relaxed_by_PET_MAD": {"cell_angstrom": [[-8.718, 0.0, 0.0], [2.906, -8.445, 0.0], [0.0, 0.0, 26.996]], "elements": ["Mo", "Mo", "Mo", "Mo", "Mo", "Mo", "Mo", "Mo", "Mo", "C", "C", "C", "C", "C", "C", "C", "C", "C", "Mo", "Mo", "Mo", "Mo", "Mo", "Mo", "Mo", "Mo", "Mo", "C", "C", "C", "C", "C", "C", "C", "C", "C", "Mo", "Mo", "Mo", "Mo", "Mo", "Mo", "Mo", "Mo", "Mo", "C", "C", "C", "C", "C", "C", "C", "C", "C", "Mo", "Mo", "Mo", "Mo", "Mo", "Mo", "Mo", "Mo", "Mo", "C", "C", "C", "C", "C", "C", "C", "C", "C", "Al", "Al", "Al", "Al", "Al", "Al", "Ni", "Ni", "Ni", "Ni", "Ni", "Ni", "Al", "Al", "Al", "Al", "Al", "Al", "Ni", "Ni", "Ni", "Ni", "Ni", "Ni", "Al", "Al", "Al", "Al", "Al", "Al", "Ni", "Ni", "Ni", "Ni", "Ni", "Ni", "Al", "Al", "Al", "Al", "Al", "Al", "Ni", "Ni", "Ni", "Ni", "Ni", "Ni"], "positions_angstrom": [[-1.448, -4.221, 5.885], [-4.354, -4.221, 5.885], [-7.26, -4.221, 5.885], [-1.448, -1.406, 5.885], [-4.354, -1.406, 5.885], [-7.26, -1.406, 5.885], [1.458, -7.036, 5.885], [-1.448, -7.036, 5.885], [-4.354, -7.036, 5.885], [-2.902, -2.814, 5.5], [-5.808, -2.814, 5.5], [0.004, -2.814, 5.5], [0.004, -8.444, 5.5], [-2.902, -8.444, 5.5], [-5.808, -8.444, 5.5], [0.004, -5.629, 5.5], [-2.902, -5.629, 5.5], [-5.808, -5.629, 5.5], [0.0, -5.63, 8.004], [-2.906, -5.63, 8.004], [-5.812, -5.63, 8.004], [0.0, -2.815, 8.004], [-2.906, -2.815, 8.004], [-5.812, -2.815, 8.004], [0.0, -0.0, 8.004], [-2.906, -0.0, 8.004], [-5.812, -0.0, 8.004], [-1.453, -4.222, 8.832], [-4.359, -4.222, 8.832], [1.453, -4.222, 8.832], [-1.453, -1.408, 8.832], [-4.359, -1.408, 8.832], [-7.265, -1.408, 8.832], [1.453, -7.037, 8.832], [-1.453, -7.037, 8.832], [-4.359, -7.037, 8.832], [-1.448, -5.627, 10.513], [-4.358, -5.627, 10.509], [1.456, -5.624, 10.51], [-1.451, -2.819, 10.524], [-4.358, -2.819, 10.523], [-7.267, -2.816, 10.523], [-1.454, -0.002, 10.493], [-4.364, -0.005, 10.496], [-7.272, -0.001, 10.493], [-2.902, -4.221, 11.383], [-5.81, -4.225, 11.37], [-0.002, -4.221, 11.369], [-2.899, -1.435, 11.352], [-5.818, -1.424, 11.34], [-0.008, -1.421, 11.348], [0.001, -7.035, 11.322], [-2.905, -7.039, 11.316], [-5.818, -7.032, 11.316], [0.028, -5.628, 13.043], [-2.903, -5.644, 13.028], [-5.823, -5.651, 13.045], [-0.0, -2.818, 13.065], [-2.913, -2.818, 13.088], [-5.799, -2.809, 13.063], [2.902, -8.448, 12.989], [-0.016, -8.447, 12.99], [-2.919, -8.439, 12.99], [-1.455, -4.279, 13.957], [-4.33, -4.254, 13.915], [-7.242, -4.192, 13.842], [-1.452, -1.394, 13.926], [-4.377, -1.375, 13.833], [-7.308, -1.393, 13.802], [1.429, -7.063, 13.76], [-1.45, -7.07, 13.761], [-4.348, -7.055, 13.672], [-1.68, -2.88, 15.548], [-6.364, -1.529, 15.591], [-1.016, -5.942, 15.488], [-5.722, -4.347, 15.527], [0.778, -8.564, 15.484], [-4.667, -7.222, 15.57], [-4.206, -2.469, 15.473], [0.036, -1.222, 15.394], [-3.17, -4.759, 15.506], [0.466, -4.028, 15.479], [-1.556, -8.358, 15.269], [1.659, -6.346, 15.565], [-3.599, -3.658, 17.556], [0.305, -2.367, 17.491], [-2.676, -6.535, 17.456], [1.199, -5.092, 17.55], [-4.512, -0.899, 17.492], [2.248, -7.893, 17.519], [-2.066, -1.53, 17.527], [-4.119, -8.632, 17.462], [-1.237, -4.449, 17.48], [-5.971, -2.974, 17.532], [-0.215, -7.271, 17.406], [-5.084, -5.8, 17.445], [-1.653, -2.993, 19.476], [-6.496, -1.586, 19.476], [-0.684, -5.808, 19.476], [-5.528, -4.401, 19.476], [0.284, -8.623, 19.476], [-4.559, -7.216, 19.476], [-4.075, -2.29, 19.476], [-0.2, -0.882, 19.476], [-3.106, -5.104, 19.476], [0.769, -3.697, 19.476], [-2.137, -7.919, 19.476], [1.737, -6.512, 19.476], [-3.59, -3.697, 21.496], [0.284, -2.29, 21.496], [-2.622, -6.512, 21.496], [1.253, -5.104, 21.496], [-4.559, -0.882, 21.496], [2.222, -7.919, 21.496], [-2.137, -1.586, 21.496], [-4.075, -8.623, 21.496], [-1.169, -4.401, 21.496], [-6.012, -2.993, 21.496], [-0.2, -7.216, 21.496], [-5.043, -5.808, 21.496]]}, "structure_relaxed_by_DFT": {"cell_angstrom": [[-8.718, 0.0, 0.0], [2.906, -8.445, 0.0], [0.0, 0.0, 26.996]], "elements": ["Mo", "Mo", "Mo", "Mo", "Mo", "Mo", "Mo", "Mo", "Mo", "C", "C", "C", "C", "C", "C", "C", "C", "C", "Mo", "Mo", "Mo", "Mo", "Mo", "Mo", "Mo", "Mo", "Mo", "C", "C", "C", "C", "C", "C", "C", "C", "C", "Mo", "Mo", "Mo", "Mo", "Mo", "Mo", "Mo", "Mo", "Mo", "C", "C", "C", "C", "C", "C", "C", "C", "C", "Mo", "Mo", "Mo", "Mo", "Mo", "Mo", "Mo", "Mo", "Mo", "C", "C", "C", "C", "C", "C", "C", "C", "C", "Al", "Al", "Al", "Al", "Al", "Al", "Ni", "Ni", "Ni", "Ni", "Ni", "Ni", "Al", "Al", "Al", "Al", "Al", "Al", "Ni", "Ni", "Ni", "Ni", "Ni", "Ni", "Al", "Al", "Al", "Al", "Al", "Al", "Ni", "Ni", "Ni", "Ni", "Ni", "Ni", "Al", "Al", "Al", "Al", "Al", "Al", "Ni", "Ni", "Ni", "Ni", "Ni", "Ni"], "positions_angstrom": [[-1.448, -4.221, 5.885], [-4.354, -4.221, 5.885], [-7.26, -4.221, 5.885], [-1.448, -1.406, 5.885], [-4.354, -1.406, 5.885], [-7.26, -1.406, 5.885], [1.458, -7.036, 5.885], [-1.448, -7.036, 5.885], [-4.354, -7.036, 5.885], [-2.902, -2.814, 5.5], [-5.808, -2.814, 5.5], [0.004, -2.814, 5.5], [0.004, -8.444, 5.5], [-2.902, -8.444, 5.5], [-5.808, -8.444, 5.5], [0.004, -5.629, 5.5], [-2.902, -5.629, 5.5], [-5.808, -5.629, 5.5], [0.0, -5.63, 8.004], [-2.906, -5.63, 8.004], [-5.812, -5.63, 8.004], [0.0, -2.815, 8.004], [-2.906, -2.815, 8.004], [-5.812, -2.815, 8.004], [0.0, -0.0, 8.004], [-2.906, -0.0, 8.004], [-5.812, -0.0, 8.004], [-1.453, -4.222, 8.832], [-4.359, -4.222, 8.832], [1.453, -4.222, 8.832], [-1.453, -1.408, 8.832], [-4.359, -1.408, 8.832], [-7.265, -1.408, 8.832], [1.453, -7.037, 8.832], [-1.453, -7.037, 8.832], [-4.359, -7.037, 8.832], [-1.452, -5.627, 10.523], [-4.358, -5.628, 10.519], [1.452, -5.628, 10.522], [-1.453, -2.817, 10.539], [-4.359, -2.816, 10.537], [-7.269, -2.816, 10.535], [-1.457, -0.003, 10.511], [-4.364, -0.003, 10.511], [-7.275, -0.003, 10.509], [-2.904, -4.221, 11.378], [-5.811, -4.221, 11.38], [-0.004, -4.216, 11.373], [-2.907, -1.42, 11.37], [-5.818, -1.414, 11.36], [-0.009, -1.412, 11.359], [-0.004, -7.032, 11.342], [-2.907, -7.042, 11.328], [-5.82, -7.034, 11.328], [0.023, -5.62, 13.037], [-2.915, -5.641, 13.01], [-5.824, -5.655, 13.032], [-0.006, -2.814, 13.064], [-2.923, -2.817, 13.086], [-5.802, -2.808, 13.057], [2.902, -8.445, 12.99], [-0.025, -8.439, 12.999], [-2.912, -8.439, 12.999], [-1.479, -4.273, 13.902], [-4.327, -4.262, 13.872], [-7.244, -4.201, 13.818], [-1.445, -1.365, 13.915], [-4.378, -1.365, 13.833], [-7.311, -1.384, 13.803], [1.429, -7.05, 13.761], [-1.454, -7.057, 13.772], [-4.359, -7.063, 13.661], [-1.623, -2.882, 15.524], [-6.35, -1.557, 15.584], [-0.961, -5.913, 15.49], [-5.651, -4.328, 15.531], [0.755, -8.57, 15.498], [-4.562, -7.182, 15.566], [-4.142, -2.373, 15.504], [0.046, -1.188, 15.401], [-3.136, -4.712, 15.468], [0.556, -4.006, 15.492], [-1.595, -8.285, 15.313], [1.699, -6.334, 15.534], [-3.552, -3.652, 17.541], [0.362, -2.36, 17.478], [-2.61, -6.54, 17.44], [1.259, -5.087, 17.537], [-4.465, -0.883, 17.495], [2.311, -7.888, 17.48], [-2.017, -1.536, 17.51], [-4.053, -8.622, 17.457], [-1.194, -4.432, 17.462], [-5.916, -2.96, 17.543], [-0.138, -7.244, 17.423], [-5.013, -5.784, 17.445], [-1.604, -2.986, 19.45], [-6.448, -1.579, 19.45], [-0.636, -5.801, 19.45], [-5.479, -4.394, 19.45], [0.333, -8.616, 19.45], [-4.51, -7.208, 19.45], [-4.026, -2.282, 19.45], [-0.152, -0.875, 19.45], [-3.058, -5.097, 19.45], [0.817, -3.69, 19.45], [-2.089, -7.912, 19.45], [1.786, -6.505, 19.45], [-3.542, -3.69, 21.47], [0.333, -2.282, 21.47], [-2.573, -6.505, 21.47], [1.302, -5.097, 21.47], [-4.51, -0.875, 21.47], [2.27, -7.912, 21.47], [-2.089, -1.579, 21.47], [-4.026, -8.616, 21.47], [-1.12, -4.394, 21.47], [-5.963, -2.986, 21.47], [-0.152, -7.208, 21.47], [-4.995, -5.801, 21.47]]}, "notes_on_the_results": {"warnings": ["The ceramic's top, from which the height is taken, is at its highest C, and 0.26 Å above the bare face's. Of the atoms in its outer 1 Å, 8 of 9 C have risen by 0.10 to 0.26 Å. The rest have kept their heights within 0.1 Å."]}, "run_times": ["search of a film's placings with PET-MAD (120 atoms): 110 s on 16 vCPUs (Intel Xeon).", "r²SCAN+rVV10 relaxation of a slab, 5 runs (48 to 120 atoms): 33 to 347 s each on 16 vCPUs (AMD EPYC, Intel Xeon)."]}